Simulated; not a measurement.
{"formula": "ZnO", "space_group": "P6_3mc", "property": "Seebeck coefficient against doping and temperature", "of": {"carriers": "holes"}, "method": {"name": "Boltzmann equation at a constant relaxation time, on HSE06's bands with spin–orbit coupling, as our own script fitted them to its levels and r²SCAN's", "program": "The DFT code and BoltzTraP2 26.3.1", "known_error": "In our only tests with gaps over 1 eV in r²SCAN, on three oxides and TiCoSb, whose gaps reach 2.2 eV, it fell short of all 14 measured coefficients, typically by a third."}, "notes": ["BoltzTraP2 interpolated the bands from 105 k-points that symmetry leaves distinct, and misses further points near the edges by about 1 meV.", "Each mass is that of one parabolic band with as many holes and the same conductivity or Seebeck coefficient.", "The values without an axis are for grains of all orientations side by side.", "While one sign of carrier conducts, the coefficient depends on how the relaxation time changes with energy, and not on its length. The second set of values has scattering in proportion to the density of states, which in doped crystals missed measurements by more, nearly always falling short, and sometimes had the wrong sign.", "Doping only moves the Fermi level in the static crystal's bands, which is crude at 10²¹ per cm³. Phonon drag and polarons are left out, and whether the crystal can be so doped or so heated isn't calculated.", "The remaining notes are on the crystal's structure and ground state.", "The gap of an oxide of Zn, Cd, In or tetravalent Sn in r²SCAN is often half the real one."], "structure": {"cell": {"a": 3.236, "c": 5.21}, "sites": [["Zn", "2b", "1/3", "2/3", 0], ["O", "2b", "1/3", "2/3", 0.3798]], "relaxed_in": "r²SCAN", "starting_structure": "a measured one from the Crystallography Open Database"}, "values": {"net_doping_per_cm3": [1e+18, 1e+19, 1e+20, 1e+21], "seebeck_coefficient_microvolt_per_K": {"300 K": [633, 435, 244, 98], "600 K": [739, 541, 345, 167], "900 K": [798, 600, 402, 214]}, "seebeck_coefficient_with_scattering_by_density_of_states_microvolt_per_K": {"300 K": [553, 358, 178, 60], "600 K": [668, 470, 278, 117], "900 K": [733, 535, 339, 161]}, "seebeck_coefficient_by_axis_microvolt_per_K": {"a": {"300 K": [628, 430, 239, 95], "600 K": [734, 536, 340, 164], "900 K": [794, 596, 399, 212]}, "c": {"300 K": [648, 450, 259, 105], "600 K": [752, 554, 357, 174], "900 K": [806, 608, 410, 219]}}, "conductivity_over_relaxation_time_1e18_per_ohm_m_s": {"300 K": [0.015, 0.15, 1.5, 14], "600 K": [0.014, 0.14, 1.4, 14], "900 K": [0.014, 0.14, 1.4, 14]}, "conductivity_over_relaxation_time_by_axis_1e18_per_ohm_m_s": {"a": {"300 K": [0.017, 0.17, 1.6, 15], "600 K": [0.015, 0.15, 1.5, 15], "900 K": [0.015, 0.15, 1.5, 14]}, "c": {"300 K": [0.011, 0.11, 1.1, 12], "600 K": [0.012, 0.12, 1.2, 13], "900 K": [0.012, 0.12, 1.2, 13]}}, "fermi_level_below_the_valence_band_top_eV": {"300 K": [-0.12, -0.06, 0.01, 0.12], "600 K": [-0.3, -0.18, -0.06, 0.1], "900 K": [-0.51, -0.33, -0.15, 0.06]}, "conductivity_mass_in_electron_masses": {"300 K": [1.9, 1.9, 1.9, 2.0], "600 K": [2.0, 2.0, 2.0, 2.0], "900 K": [2.0, 2.0, 2.0, 2.0]}, "seebeck_mass_in_electron_masses": {"300 K": [2.9, 3.0, 3.0, 3.5], "600 K": [3.3, 3.4, 3.4, 3.6], "900 K": [3.5, 3.5, 3.5, 3.6]}, "highest_power_factor_over_relaxation_time_1e10_W_per_m_K2_s": {"300 K": 14, "600 K": 39, "900 K": 63}, "doping_at_that_power_factor_per_cm3": {"300 K": 1e+21, "600 K": 1e+21, "900 K": 1e+21}, "seebeck_coefficient_at_that_power_factor_microvolt_per_K": {"300 K": 98, "600 K": 167, "900 K": 214}, "with_a_coefficient_of_at_least_100_microvolt_per_K": {"highest_power_factor_over_relaxation_time_1e10_W_per_m_K2_s": {"300 K": 13}, "doping_at_that_power_factor_per_cm3": {"300 K": 9e+20}, "seebeck_coefficient_at_that_power_factor_microvolt_per_K": {"300 K": 102}}, "gap_of_these_bands_eV": 2.52}, "ground_state": {"method": "r²SCAN", "program": "dft", "energy_above_hull_meV_per_atom": 0, "magnetic_order": "none"}, "notes_on_the_results": {"notes": ["The bands are r²SCAN's, corrected by a fit to HSE06's own levels at 72 k-points. Near the edges the fit misses a point that is left out of it by about 2 meV, on average.", "The bands have a gap of 2.52 eV, against a gap of 1.22 eV in r²SCAN with spin–orbit coupling.", "Within 0.3 eV of their top, the valence bands have maxima at Γ (one valley), at Γ (one valley, 0.02 eV lower) and at Γ (one valley, 0.09 eV lower).", "The highest power factor is sought among the dopings of 10¹⁷ to 10²¹ per cm³ that give the coefficient the carriers' own sign, and leave the Fermi level within 0.5 eV of the gap. At 300, 600 and 900 K it is still rising at one of those limits. At 300 K its coefficient is under 100 μV/K in size, so the carriers' own conduction of heat would leave a poor thermoelectric."]}, "run_times": {"this_property": ["r²SCAN+SOC single point with band energies, 4 runs (4 atoms, 245 k-points): from 8 s (bands at 13 k-points) to 19 s (bands at 76 k-points) on 4 vCPUs, summing to 54 s.", "Gaussian-process model of a hybrid's correction to the bands, 3 runs: 1 to 2 s each on 4 vCPUs (AMD EPYC), summing to 5 s.", "HSE06+SOC single point with band energies, 2 runs (4 atoms, 196 k-points, light settings): 2.3 min (bands at 20 k-points) and 5.3 min (bands at 28 k-points) on 16 vCPUs (AMD EPYC).", "BoltzTraP2, band interpolation and Boltzmann transport (4 atoms, 12 bands, 105 irreducible k-points): 11 s on 4 vCPUs (AMD EPYC).", "BoltzTraP2, band interpolation and search for valleys (4 atoms, 12 bands, 105 irreducible k-points): 7 s on 4 vCPUs (AMD EPYC).", "Together these used 2.1 vCPU-hours."]}}